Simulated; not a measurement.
{"formula": "SrSc2(SeO3)4", "space_group": "P-1", "property": "point defect", "of": {"defect": "Cl on O's site", "site": ["O", "2i", 0.1489, 0.6528, 0.8983]}, "method": {"name": "r²SCAN supercell at one k-point, searched from several starting structures in PBEsol, relaxed in VASP, given its energies by single points in our DFT code, corrected for its size, and set against HSE06's band edges", "program": "VASP 6.6.1 for the supercells' structures, with our DFT code for their energies, our DFT code for the band edges and the permittivity, and pydefect 0.10.1 for the correction", "known_error": "Twenty donors' levels were 0.15 eV from measured ones on average, but the seven deeper than 0.1 eV were 0.4 off and the worst 1.4; formation energies were 0.5 eV off for Schottky and Frenkel pairs, nearly all in halides, and a like calculation of neutral oxygen vacancies was 0.8 eV off. All those tests but the oxygen vacancies' had VASP's energies for the supercells, and not our DFT code's. The cells weren't relaxed again in our DFT code, which would usually change the energies only slightly. A capture's relaxation and emission peak are more sensitive to that."}, "notes": ["The remaining notes are on the crystal's structure and ground state.", "The gap in r²SCAN is typically 20 to 30% too narrow, by our tests."], "caution": "Some of these results are doubtful; see the notes after them.", "structure": {"cell": {"a": 5.323, "b": 7.026, "c": 7.769, "alpha": 85.86, "beta": 89.14, "gamma": 84.6}, "sites": [["Sr", "1a", 0, 0, 0], ["Sc", "1b", 0, 0, 0.5], ["Sc", "1e", 0.5, 0.5, 0], ["Se", "2i", 0.0111, 0.5472, 0.7337], ["Se", "2i", 0.478, 0.1924, 0.6921], ["O", "2i", 0.023, 0.7098, 0.5642], ["O", "2i", 0.1489, 0.6528, 0.8983], ["O", "2i", 0.2365, 0.9385, 0.2835], ["O", "2i", 0.2837, 0.0168, 0.6795], ["O", "2i", 0.3016, 0.4285, 0.2198], ["O", "2i", 0.4161, 0.2388, 0.9029]], "relaxed_in": "r²SCAN", "starting_structure": "a guess, made by putting other elements into another crystal's structure, and relaxing or resizing it with learned potentials"}, "values": {"host_band_gap_eV": 5.63, "stable_charges": [1, 0, -1], "transition_levels": [{"charges": "+1/0", "above_valence_band_eV": 2.81, "below_conduction_band_eV": 2.82}, {"charges": "0/-1", "above_valence_band_eV": 3.18, "below_conduction_band_eV": 2.45}], "formation_energy_with_fermi_level_at_valence_band_top_eV": {"+1": -0.88, "0": 1.93, "-1": 5.11}, "formation_energy_with_fermi_level_in_mid_gap_eV": 1.93, "growth_for_these_energies": {"favours_the_defect": "most", "chemical_potentials_from_elements_at_0_K_eV": {"Cl": -1.2, "O": -1.28}, "in_equilibrium_with": ["Cl₂ gas at 1000 K and 1 bar", "elemental Se", "solid Sc₂(SeO₃)₃ from the Materials Project", "solid Sc₂O₂(SeO₃) from OQMD"]}, "unpaired_electrons": {"+1": 0, "0": 1, "-1": 0}, "capture_of_a_carrier": {"charge_before": 1, "captures": "electron", "zero_phonon_line_eV": 2.82, "relaxation_energy_eV": 1.69, "mean_phonon_energy_meV": 47, "huang_rhys_factor": 35.8, "classical_barrier_to_nonradiative_capture_eV": 0.19, "emission_peak_if_radiative_eV": 1.13, "emission_width_at_300_K_eV": 0.78}}, "ground_state": {"method": "r²SCAN", "program": "our DFT code", "energy_above_hull_meV_per_atom": 2, "magnetic_order": "none"}, "notes_on_the_results": {"notes": ["Charges from +1 to −1 were calculated, in a supercell of 76 atoms whose images lie 10.6 Å apart. There, at one mean-value k-point, away from Γ, VASP relaxed 13 defect structures with PBEsol, and then, with r²SCAN, the best at each charge that the defect held. A relaxation stops, often at its first step in the second functional, once it is predicted to gain under 4 meV more in the first or 8 meV in the second, and that gain is counted. One that runs out of steps may have up to 50 meV left. The size correction (after Kumagai and Oba) uses a static permittivity of 9 to 46 by axis. Of three sites it is on the one that is lowest at a charge of +1, by 0.22 and 0.27 eV in PBEsol. Its other charges were started only there, and on another site its levels may differ. Of the six sites that O has, only three were calculated.", "Aligned by the mean electrostatic potential, HSE06's valence-band top lies 0.58 eV below r²SCAN's, and its conduction-band bottom 0.51 eV above r²SCAN's, whose gap is 4.54 eV with the supercell's settings. Unless it is said below, a deep level stays put while those edges move, so its depth changes by that edge's shift.", "The formation energies and levels are from single points in our DFT code with r²SCAN, at the same k-point, on the structures that VASP relaxed: the perfect cell's and the defect's at charges of +1, 0 and −1. The elements' energies are our DFT code's too, as the chemical potentials are. The structures, the spins, the orbitals that decide which states count and the relaxation that follows a capture are VASP's. So are r²SCAN's own gap and band edges above, and the energy by which the perfect crystal traps a carrier, which therefore compares only roughly with the energies here.", "At a charge of +1, it has 1 Se at 2.50 Å, 1 Sc at 2.60 Å, 1 Sr at 2.89 Å and 1 O at 3.01 Å, where O had 1 Se at 1.73 Å, 1 Sc at 2.19 Å, 1 Sr at 2.66 Å and 1 O at 2.68 Å. At a charge of 0, with one unpaired electron and 54% of the atoms' spin on one Se, it has 1 Sc at 2.50 Å, 1 Sr at 2.80 Å, 1 Se at 2.87 Å and 1 O at 2.97 Å, where O had 1 Se at 1.73 Å, 1 Sc at 2.19 Å, 1 Sr at 2.66 Å and 1 O at 2.99 Å, and lies 0.4 Å off the site, and one Se atom has moved 0.9 Å away from the defect's site. At a charge of −1, it has 1 Sc at 2.45 Å and 1 Sr at 2.80 Å, where O had 1 Se at 1.73 Å, 1 Sc at 2.19 Å and 1 Sr at 2.66 Å (of which 1 Se is now 3.17 Å away), and lies 0.3 Å off the site, and one Se atom has moved 1.2 Å away from the defect's site.", "These energies put the crystal 2 meV per atom above its competing phases of other formulas, which is within the functional's error, so it is taken as level with them, which narrows the chemical potentials' range or fixes them.", "At a charge of +1 the defect can capture an electron from the conduction-band bottom, which frees 2.82 eV. The atoms then move, by 6.8 amu^½ Å in mass-weighted distance, and give 1.69 eV to phonons, so the emission peaks at 1.13 eV. Of that relaxation, 0.36 eV is the correction for the cell's size, mostly for the ions' polarisation beyond it. The motion and its forces are only those within the cell. By the forces that set off that motion, the phonons' mean energy is 47 meV, and so the Huang–Rhys factor is 36. That makes the band 0.66 eV wide at half its height in the cold, and 0.78 eV at 300 K. The two states' parabolas cross 0.19 eV up, which is the classical barrier to capture without light. Any error in HSE06's gap passes into these energies. Stiff modes rule the phonons' mean energy, so the Huang–Rhys factor is a lower bound. The electron is taken from its band's edge, though by this method it first traps itself in this crystal, by 1.65 eV, which would lower the zero-phonon line by as much. In our tests in GaN, this method's emission peaks were 0.15 to 0.9 eV too low.", "Cl₂ and O₂ are taken as no richer than at 1000 K and 1 bar, and all else is at 0 K. With the Fermi level less than 0.88 eV above the valence-band top, or less than 0.52 eV below the conduction-band bottom, its energy is below zero, so it would form until it had pushed the Fermi level back. The supercell's shape and volume were held, and the strain around this Cl reaches its images, so the formation energies may be too high or too low.", "Only the nearest neighbours are listed, so longer bonds may be left out. HSE06 often makes so wide a gap too narrow, by a few tenths of an eV or, in the widest, by over 2 eV, so levels may lie further from one edge or both than is given, and one just inside the true gap may be missed. The edges' error also passes into the formation energies of charged states, and of those with a shallow or localised carrier."]}, "run_times": {"this_property": ["Our DFT code, r²SCAN single point (19 atoms, 36 k-points): 10 s on 4 vCPUs (Intel Xeon).", "Our DFT code, HSE06 single point with band energies (19 atoms, 24 k-points, bands at 4 k-points): 1.9 min on 16 vCPUs (AMD EPYC).", "Our DFT code, r²SCAN single point with band energies (19 atoms, 64 k-points, bands at 4 k-points): 9 s on 16 vCPUs (AMD EPYC).", "Our DFT code, r²SCAN DFPT Γ-point phonons, permittivity and Born charges with their ground state (19 atoms, 36 k-points, further k-points of its own for the field's response): 46 s on 16 vCPUs (AMD EPYC).", "pydefect, finite-size charge corrections, 15 runs: 2 to 5 s each on 4 vCPUs (AMD EPYC), summing to 59 s.", "Our DFT code, r²SCAN single point, 4 runs (76 atoms, 1 k-point): from 19 s to 1.9 min (spin-polarised) on 4 vCPUs (Intel Xeon), summing to 3.0 min.", "Its runs, timed or not, include those on the perfect crystal, and any on an element, but not those behind its hull of competing phases."]}}